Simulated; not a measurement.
{"material": "amorphous Sb₂₆Ge₅Te₆₉", "nominal_atomic_percent": {"Ge": 5.0, "Sb": 26.0, "Te": 69.0}, "how_its_cells_were_made": "A learned potential (a NEP) cooled 6 melts of about 100 atoms (starting temperature 1200 K) at 0.7 to 6.3 K/ps, under 0.3 GPa, and another, PET-MAD, annealed them. VASP, in r²SCAN+rVV10 without spin, then relaxed each glass's atoms and volume at 0 K. The melts were cooled under a load, which was chosen to bring six trial glasses near their measured densities. So fast a quench leaves more disorder than a real glass has, and the composition may really crystallise or unmix.", "remarks": ["Some of these results are doubtful; see the notes after them."], "cell": "Number 1 of 5. One cell's values scatter about the glass's.", "atoms_in_the_cell": {"Ge": 5, "Sb": 26, "Te": 69}, "structure": {"method": "A learned potential's quench, last relaxed in r²SCAN+rVV10 by our DFT code.", "cubic_cell_side_angstrom": 15.257, "positions_angstrom": {"Ge": [[7.26, 1.73, 13.44], [5.6, 11.43, 6.76], [10.03, 2.68, 15.01], [5.33, 4.74, 3.43], [7.95, 5.33, 5.72]], "Sb": [[12.38, 8.53, 13.05], [8.32, 13.73, 7.66], [2.19, 13.27, 6.99], [11.4, 14.49, 10.39], [6.59, 1.12, 5.0], [4.67, 14.51, 10.75], [0.42, 1.57, 5.97], [10.49, 6.22, 8.47], [10.04, 6.31, 1.48], [9.98, 10.6, 2.33], [1.58, 3.95, 1.9], [5.23, 10.39, 9.22], [12.66, 13.34, 14.87], [6.59, 5.08, 9.7], [3.66, 3.38, 12.84], [3.04, 4.48, 6.85], [14.22, 13.25, 4.35], [13.53, 9.48, 9.14], [6.36, 8.32, 3.3], [3.97, 14.95, 14.74], [9.69, 2.32, 8.08], [14.22, 5.54, 4.98], [9.6, 10.19, 8.45], [3.27, 11.74, 3.13], [0.68, 6.46, 12.45], [13.99, 6.26, 0.8]], "Te": [[7.42, 10.35, 0.82], [3.47, 10.35, 5.62], [8.25, 4.26, 14.04], [11.82, 8.73, 6.96], [5.82, 6.27, 1.38], [0.2, 11.04, 2.76], [0.89, 6.94, 3.45], [0.22, 9.26, 5.2], [12.58, 3.33, 11.48], [10.17, 13.37, 2.88], [12.85, 15.21, 1.77], [13.38, 11.63, 12.09], [4.16, 11.07, 14.71], [5.15, 6.55, 5.32], [5.36, 14.05, 6.91], [3.51, 2.86, 3.63], [1.39, 1.26, 0.89], [11.57, 11.86, 4.76], [9.43, 4.1, 10.33], [1.72, 8.75, 11.16], [10.68, 4.52, 6.17], [12.54, 1.68, 8.76], [12.15, 10.67, 0.54], [8.72, 0.74, 0.9], [9.26, 0.38, 5.47], [7.87, 8.02, 14.59], [0.49, 13.03, 0.52], [1.62, 11.53, 13.74], [3.74, 6.11, 9.08], [3.13, 12.1, 9.99], [13.02, 0.53, 6.04], [1.32, 0.32, 8.57], [15.17, 2.4, 11.91], [1.76, 14.72, 4.45], [0.93, 8.6, 8.51], [0.22, 4.58, 7.41], [8.08, 10.87, 6.0], [5.25, 2.21, 15.19], [6.47, 3.31, 7.46], [7.58, 9.12, 12.07], [11.13, 12.73, 8.05], [9.76, 13.98, 14.37], [2.49, 0.18, 12.36], [14.18, 1.35, 14.85], [6.01, 13.68, 13.12], [5.73, 2.42, 11.18], [3.76, 1.94, 7.99], [13.2, 7.1, 10.67], [14.3, 13.82, 10.68], [8.99, 7.43, 4.12], [7.85, 7.24, 7.96], [9.99, 8.08, 11.18], [11.36, 3.78, 1.7], [11.29, 1.23, 13.04], [14.87, 11.83, 6.73], [7.6, 3.4, 3.48], [8.52, 0.28, 9.93], [12.3, 7.5, 2.69], [2.79, 6.71, 14.37], [11.79, 6.01, 14.17], [5.88, 14.88, 2.59], [14.59, 3.14, 3.46], [1.8, 4.4, 10.6], [4.98, 5.87, 12.91], [14.97, 8.52, 14.69], [3.48, 9.37, 1.58], [7.45, 11.89, 10.06], [10.63, 12.01, 12.01], [6.23, 12.27, 3.24]]}}, "density": {"method": "The volume that VASP's r²SCAN+rVV10 gave after the learned potential's quench.", "known_error": "It was about 4% under the measured density in 32 chalcogenide glasses and films.", "g_per_cm3": 5.77}, "thermal_conductivity": {"method": "Calculated by the harmonic theory of Allen and Feldman, in r²SCAN+rVV10 without spin, by our plane-wave PAW DFT code. That relaxed the cell's atoms again at its volume, to 0.003 eV/Å, and found its force constants by perturbation theory, at 300 eV and Γ. They were interpolated to 4×4×4 wavevectors. The long-ranged forces of the Born charges are left out in this cell, where the filled and empty levels at that k-point, which may be a defect's, lie within 0.5 eV, and the levels there are smeared by 0.05 eV. A mode's diffusivity sums its couplings to the others by the heat flux, and we gave that sum's delta function a Gaussian's standard deviation of 0.26 meV, which is four spacings of the lower half of the modes. The modes have Bose–Einstein statistics, and the structure is frozen at every temperature. Anharmonicity, the long free paths of sound waves, any electrons' heat and a film's interfaces are left out.", "known_error": "It usually reads low, and it failed its check on changes. For about 35 chalcogenide glasses and films at room temperature, it gave a median of about 0.75 of the measured value, and 0.6 to 1.15 for eight in ten. Most bulk selenides read about 0.7, as did Ge₂Sb₂Te₅, the best-measured film, while one laboratory's films and two Te-rich glasses mostly read high. It followed the changes among bulk Ge–Ga–Se glasses, but among like tellurides it did worse than assuming none. Other temperatures are unchecked, and many such glasses soften or crystallise below 600 K.", "at_300_k_w_per_m_k": 0.156, "along_x_y_and_z_at_300_k_w_per_m_k": [0.159, 0.155, 0.153], "by_temperature_w_per_m_k": {"100 K": 0.146, "150 K": 0.152, "200 K": 0.154, "250 K": 0.155, "300 K": 0.156, "400 K": 0.156, "500 K": 0.156, "600 K": 0.157}}, "notes_on_the_results": {"remarks": ["4 of the 6 melts showed Bragg peaks at first, and ended amorphous only when cooled again, faster.", "1 of the 6 melts ended with crystallites or stacked layers, and is left out."]}, "run_times": ["r²SCAN+rVV10 relaxation, perturbation theory and Allen–Feldman sums in our DFT code (100 atoms): 3,253 s on 16 vCPUs (AMD EPYC)."]}